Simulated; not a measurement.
{"formula": "CaPb3Cl4F4", "space_group": "P4mm", "property": "electric field gradients and quadrupole couplings", "method": {"name": "r²SCAN", "program": "dft", "known_error": "In our tests on 74 crystals, 83 quadrupole couplings of various elements lay typically 10% from the measured ones, and within 25% four times in five, though small ones can be far off."}, "notes": ["The gradients are for atoms at rest. Vzz is the tensor's principal value of largest size. A coupling is the size of eQVzz/h, for the isotope's tabulated quadrupole moment Q (Stone, IAEA, INDC(NDS)-0833, 2021). A site's number counts its element's sites in the structure's order.", "Spin–orbit coupling is left out, which can move the gradients at and beside Pb. In our tests it moved some heavy elements' by next to nothing, and Bi's in Bi₂Se₃ by over half.", "We haven't compared a gradient at Pb1, Pb2 and Pb3 with measurement, so the known error doesn't cover it.", "The remaining notes are on the crystal's structure and ground state.", "Without spin–orbit coupling, the gap in r²SCAN of a halide of Tl or Pb is typically about 10% too narrow.", "With spin–orbit coupling a gap in r²SCAN is usually too narrow, so it needn't be nearer the real one than the gap without."], "caution": "Some of these results are doubtful; see the notes after them.", "values": {"sites": {"Ca": {"Vzz_1e21_V_per_m2": 1.16, "asymmetry": 0.0, "isotope": "43Ca", "quadrupole_coupling_size_MHz": 1.15, "highest_NQR_line_MHz": 0.246}, "Pb1": {"Vzz_1e21_V_per_m2": 4.37, "asymmetry": 0.0}, "Pb2": {"Vzz_1e21_V_per_m2": 4.35, "asymmetry": 0.0}, "Pb3": {"Vzz_1e21_V_per_m2": -0.139, "asymmetry": 0.0}, "Cl1": {"Vzz_1e21_V_per_m2": -3.23, "asymmetry": 0.0, "Vzz_axis": "along c (towards a neighbouring Pb)", "isotope": "35Cl", "quadrupole_coupling_size_MHz": 6.38, "highest_NQR_line_MHz": 3.19}, "Cl2": {"Vzz_1e21_V_per_m2": -2.07, "asymmetry": 0.0, "Vzz_axis": "along c (towards a neighbouring Ca)", "isotope": "35Cl", "quadrupole_coupling_size_MHz": 4.09, "highest_NQR_line_MHz": 2.04}, "Cl3": {"Vzz_1e21_V_per_m2": -2.82, "asymmetry": 0.0, "Vzz_axis": "along c (towards a neighbouring Pb)", "isotope": "35Cl", "quadrupole_coupling_size_MHz": 5.58, "highest_NQR_line_MHz": 2.79}, "Cl4": {"Vzz_1e21_V_per_m2": -1.87, "asymmetry": 0.0, "Vzz_axis": "along c (towards a neighbouring Pb)", "isotope": "35Cl", "quadrupole_coupling_size_MHz": 3.69, "highest_NQR_line_MHz": 1.84}, "F1": {"Vzz_1e21_V_per_m2": 0.37, "asymmetry": 0.94}, "F2": {"Vzz_1e21_V_per_m2": -0.79, "asymmetry": 0.96}}}, "structure": {"cell": {"a": 4.056, "c": 14.319}, "sites": [["Ca", "1a", 0, 0, 0], ["Pb", "1a", 0, 0, 0.4987], ["Pb", "1b", 0.5, 0.5, 0.1925], ["Pb", "1b", 0.5, 0.5, 0.7093], ["Cl", "1a", 0, 0, 0.2663], ["Cl", "1a", 0, 0, 0.7854], ["Cl", "1b", 0.5, 0.5, 0.4213], ["Cl", "1b", 0.5, 0.5, 0.9257], ["F", "2c", 0.5, 0, 0.0868], ["F", "2c", 0.5, 0, 0.6029]], "relaxed_in": "r²SCAN", "starting_structure": "a calculated one, made by putting other elements into a structure from the Materials Project or the Crystallography Open Database and relaxing it with the learned potential PET-OMat"}, "ground_state": {"method": "r²SCAN", "program": "dft", "energy_above_hull_meV_per_atom": 30, "magnetic_order": "none"}, "notes_on_the_results": {"notes": ["By Löwdin's projections, Cl1's p orbital along the axis of Vzz holds 1.87 electrons, and the two across it 1.81 each on average; Cl2's p orbital along the axis of Vzz holds 1.87 electrons, and the two across it 1.81 each on average; Cl3's p orbital along the axis of Vzz holds 1.87 electrons, and the two across it 1.82 each on average. These counts move charge from anions to cations, so they compare only between sites with like neighbours, and to about 0.03 electron. In our tests an imbalance of under 0.2 electron followed the gradient poorly.", "Where the asymmetry is near 1, Vzz's sign and axis say little."]}, "run_times": {"this_property": ["r²SCAN single point with electric field gradients (12 atoms, 243 k-points): 25 s on 4 vCPUs (Intel Xeon).", "r²SCAN single point (12 atoms, 243 k-points): 32 s on 4 vCPUs (Intel Xeon).", "Together these used 3.8 vCPU-minutes."]}}